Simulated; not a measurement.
{"formula": "Mg5SnO4(BO3)2", "space_group": "C2/m", "property": "spin–orbit splittings at the band edges", "method": {"name": "r²SCAN with spin–orbit coupling", "program": "dft", "known_error": "In our tests on 11 semiconductors with no atom heavier than tellurium, r²SCAN's split-off energies were typically 5% under the measured ones (in Carrier and Wei, arXiv:cond-mat/0403409), while its gaps are usually too narrow, and its spin splittings have had only one test against measurement (Sakano et al., arXiv:1205.3005)."}, "notes": ["The bands, and so the gap, were made self-consistent with spin–orbit coupling, with no atom moved.", "The crystal has an inversion, which with time reversal keeps every level twofold, so no band's spins are split.", "Coordinates of k are in the reciprocal axes of the conventional cell.", "The remaining notes are on the crystal's structure and ground state.", "The gap in r²SCAN is typically 20 to 30% too narrow, by our tests."], "structure": {"cell": {"a": 18.701, "b": 6.117, "c": 15.509, "beta": 127.07}, "sites": [["Mg", "4g", 0, 0.2395, 0], ["Mg", "4h", 0, 0.2413, 0.5], ["Mg", "4i", 0.0583, 0, 0.3797], ["Mg", "4i", 0.177, 0, 0.1177], ["Mg", "4i", 0.2431, 0, 0.9981], ["Mg", "4i", 0.2451, 0, 0.5002], ["Mg", "8j", 0.1391, 0.2526, 0.782], ["Mg", "8j", 0.1429, 0.2449, 0.282], ["Sn", "4i", 0.3221, 0, 0.8843], ["Sn", "4i", 0.437, 0, 0.6136], ["B", "4i", 0.0397, 0, 0.8588], ["B", "4i", 0.1809, 0, 0.6381], ["B", "4i", 0.3161, 0, 0.3577], ["B", "4i", 0.4553, 0, 0.1391], ["O", "4i", 0.0465, 0, 0.2371], ["O", "4i", 0.0527, 0, 0.9567], ["O", "4i", 0.0959, 0, 0.5429], ["O", "4i", 0.1121, 0, 0.8552], ["O", "4i", 0.1907, 0, 0.7355], ["O", "4i", 0.2426, 0, 0.3585], ["O", "4i", 0.2572, 0, 0.6439], ["O", "4i", 0.3067, 0, 0.2629], ["O", "4i", 0.3831, 0, 0.1411], ["O", "4i", 0.4035, 0, 0.4554], ["O", "4i", 0.4473, 0, 0.044], ["O", "4i", 0.4577, 0, 0.7647], ["O", "8j", 0.0197, 0.2536, 0.6429], ["O", "8j", 0.1232, 0.254, 0.1429], ["O", "8j", 0.155, 0.2582, 0.4229], ["O", "8j", 0.2321, 0.2583, 0.0771]], "relaxed_in": "r²SCAN", "starting_structure": "a calculated one from the Alexandria database"}, "values": {"r²SCAN_gap_without_the_coupling_eV": 4.86, "r²SCAN_gap_with_the_coupling_eV": 4.86, "valence_top_at": "near k = (0.92, 0.25, −0.5)", "conduction_bottom_at": "Γ", "valence_spin_splitting_meV": 0, "valence_spin_splitting_coefficient_α_eV_Å": 0, "conduction_spin_splitting_meV": 0, "conduction_spin_splitting_coefficient_α_eV_Å": 0}, "ground_state": {"method": "r²SCAN", "program": "dft", "energy_above_hull_meV_per_atom": 0, "magnetic_order": "none"}, "notes_on_the_results": {"notes": ["Without the coupling, neither edge is a threefold level that lies clear of the other bands, so no split-off energy is given."]}, "run_times": {"this_property": ["r²SCAN+SOC single point with band energies (72 atoms, 24 k-points, with a search for the band edges over many further k-points): 70 s on 16 vCPUs (AMD EPYC)."]}}